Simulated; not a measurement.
{"formula": "La5Mo2O12", "space_group": "P1", "property": "surface energy and band edges", "of": {"face": "(0 1 0)", "terminations": ["O (out of 4 O), with LaMo2O4 at 1.88 Å beneath it as cut", "3 O (out of 4 O), with 2 La at 0.41 Å beneath it as cut"]}, "method": {"name": "r²SCAN+U (U = 2.7 eV on Mo) on a slab, with HSE06 for the band edges that are marked so", "program": "dft", "known_error": "Magnets with a gap are untested, and on ten faces of other crystals ionisation energies were on average 0.8 eV too low in r²SCAN and 0.4 eV off in HSE06, and up to 1.7 and 1.1 too low. No slab in those tests had a U."}, "notes": ["Those differ slightly, which adds to the error of any difference between the runs, and can by itself fail a check.", "The slab was started in the crystal's magnetic order, and no other was tried at the face.", "The moments are sizes, for each element's outermost atoms, however deep those lie. Each is within a sphere whose radius is about 0.4 of its atom's shortest bond, so a change in that bond at the face changes the value by that alone.", "The cut shares one plane's atoms unevenly between the two sides, and a face that ends in a whole plane can have very different values.", "The cut breaks 14.6 La–O (2.44 to 2.60 Å) and 2.1 Mo–O (1.99 Å) bonds per nm², for the two new faces together.", "The slab's two sides differ, so its energy and stress are their means, and any pair of numbers is in the order of the terminations.", "In the slab's middle, the orbitals that have a U started from the crystal's own filling. Near its faces they went on from a thinner slab's, which had started from that too. The free atoms were slightly shaken. The outer ions' other fillings weren't searched, and one may lie lower.", "The slab is bare and stoichiometric. A learned potential (PET-OMat) chose its cut and starting positions, from which r²SCAN+U relaxed it, with its middle held. A reconstruction may have been missed.", "The remaining notes are on the crystal's structure and ground state.", "The gap in r²SCAN+U may be too narrow, but a U on Mo or W can also open a gap in a crystal that is really a metal.", "r²SCAN+U can choose the wrong magnetic order, or give one to a crystal that really has none.", "With a U, an order of the d orbitals can distort a crystal far more than it really does."], "caution": "Some of these results are doubtful; see the notes after them.", "values": {"mean_surface_energy_J_per_m2": 1.14, "ionisation_energy_eV": [5.32, 3.96], "electron_affinity_eV": [3.91, 2.55], "ionisation_energy_hse06_eV": [5.32, 3.92], "electron_affinity_hse06_eV": [3.62, 2.22], "mean_tensile_surface_stress_averaged_over_directions_N_per_m": 1.0, "outer_atoms_move_out_from_slab_middle_A": [{"O": 0.14}, {"O": -0.19}], "moment_within_spheres_of_topmost_atoms_μB": [{"Mo": {"least": 0.42, "greatest": 0.97}}, {"Mo": {"least": 0.49, "greatest": 1.06}}], "their_moment_within_spheres_in_the_crystal_μB": [{"Mo": {"least": 0.5, "greatest": 1.04}}, {"Mo": {"least": 0.5, "greatest": 1.04}}]}, "structure": {"cell": {"a": 6.127, "b": 7.141, "c": 7.823, "alpha": 105.71, "beta": 90.06, "gamma": 115.33}, "sites": [["La", "1a", 0, 0, 0], ["La", "1a", 0.0043, 0.9998, 0.5273], ["La", "1a", 0.3819, 0.7656, 0.7167], ["La", "1a", 0.388, 0.7633, 0.1893], ["La", "1a", 0.6922, 0.3826, 0.8552], ["Mo", "1a", 0.4666, 0.3814, 0.359], ["Mo", "1a", 0.9382, 0.3821, 0.3531], ["O", "1a", 0.1005, 0.6964, 0.9384], ["O", "1a", 0.1214, 0.7045, 0.4385], ["O", "1a", 0.2001, 0.3802, 0.525], ["O", "1a", 0.2096, 0.3842, 0.1835], ["O", "1a", 0.2857, 0.0764, 0.2803], ["O", "1a", 0.2895, 0.0734, 0.7811], ["O", "1a", 0.5914, 0.6868, 0.4321], ["O", "1a", 0.5987, 0.6924, 0.9354], ["O", "1a", 0.6912, 0.3846, 0.541], ["O", "1a", 0.6982, 0.3781, 0.1764], ["O", "1a", 0.7858, 0.0676, 0.7757], ["O", "1a", 0.7995, 0.0592, 0.2827]], "relaxed_in": "r²SCAN+U (U = 2.7 eV on Mo)", "starting_structure": "a calculated one from the Alexandria database", "slab": {"atoms": 114, "thickness_A": 18.5, "surface_cell": {"a": 7.82, "b": 12.25, "gamma": 90.1}}}, "ground_state": {"method": "r²SCAN+U", "program": "dft", "energy_above_hull_meV_per_atom": 0, "magnetic_order": "antiferromagnetic"}, "notes_on_the_results": {"notes": ["In HSE06 the crystal and the slab may have their open shells in different states, so its band edges are less sure.", "Another cut of this face gives 1.18 J/m², as the mean of its two sides.", "The remaining notes are on the crystal's structure and ground state.", "The crystal's structure is within 0.1 Å of space group C2.", "The crystal's relaxation began in space group C2/m with 19 atoms in the primitive cell, and didn't keep that symmetry.", "A U works against bonds between atoms of Mo or W, and favours moments in their place. In this crystal, atoms of Mo or W have moments, and their polyhedra share edges or faces. Not all such neighbours really bond. But if these do, their moments, their couplings and the gap may be false, and a form with shorter bonds may be more stable. An oxide may also seem much more stable than it is: of 36 with such moments, the U lowered the energy above the hull in 28, and by over 100 meV per atom in 11."]}, "run_times": {"this_property": ["The learned potential PET-OMat, first guess at the structure, which DFT may not use (38 atoms): 12 s on 4 vCPUs (AMD EPYC).", "The learned potential PET-OMat, screening and relaxations of candidate slabs, 7 runs: from 9 s (at most 96 atoms) to 11 min (at most 200 atoms, 9 faces) on 16 vCPUs (AMD EPYC), summing to 27 min.", "r²SCAN+U single point, with its SCF unconverged, 2 runs (6 k-points, spin-polarised, cell with vacuum): 32 min (114 atoms) and 68 min (152 atoms) on 32 vCPUs (AMD EPYC).", "r²SCAN+U single point, 5 runs (6 k-points, spin-polarised, cell with vacuum): from 26 min (114 atoms) to 2.1 h (152 atoms) on 32 vCPUs, summing to 5.0 h.", "r²SCAN+U single point (76 atoms, 9 k-points, spin-polarised, cell with vacuum): 15 min on 16 vCPUs (AMD EPYC).", "r²SCAN+U single point, 17 runs (spin-polarised): from 29 s (38 atoms, 24 k-points) to 5.4 min (38 atoms, 336 k-points) on 16 vCPUs (AMD EPYC), summing to 38 min.", "r²SCAN+U single point, 6 runs (spin-polarised): from 3.6 min (38 atoms, 448 k-points) to 91 min (190 atoms, 32 k-points, cell with vacuum) on 32 vCPUs, summing to 4.1 h.", "r²SCAN+U relaxation in a fixed cell, 5 runs (spin-polarised): from 1.7 min (38 atoms, 24 k-points, 8 steps) to 10 min (114 atoms, 6 k-points, cell with vacuum, 10 steps) on 16 vCPUs (AMD EPYC), summing to 34 min.", "r²SCAN+U single point with band energies, 3 runs (spin-polarised): from 22 s (38 atoms, 18 k-points, bands at 1 k-point) to 8.7 min (114 atoms, 6 k-points, bands at 17 k-points, cell with vacuum) on 16 vCPUs (AMD EPYC), summing to 17 min.", "HSE06 single point with band energies (38 atoms, 18 k-points, bands at 3 k-points, spin-polarised): 2.3 min on 32 vCPUs (AMD EPYC).", "PBEsol+U single point, 2 runs (38 atoms, 4 k-points, spin-polarised): 17 s each on 4 vCPUs (AMD EPYC).", "PBEsol+U search for the lowest filling of the orbitals (38 atoms, 4 k-points, spin-polarised, light settings): 2.9 min on 4 vCPUs (AMD EPYC).", "HSE06 single point with band energies (38 atoms, 18 k-points, bands at 3 k-points, spin-polarised): 15 min on 32 vCPUs (AMD EPYC).", "HSE06 single point, 2 runs (76 atoms, 2 k-points, spin-polarised, cell with vacuum): 45 min each on 32 vCPUs.", "r²SCAN+U single point, out of memory, 2 runs (152 atoms, spin-polarised, cell with vacuum): 29 s (6 k-points) and 99 s (28 k-points) on 32 vCPUs.", "Together these used 436 vCPU-hours.", "These runs were for 8 cuts of its faces together."]}}